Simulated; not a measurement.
{"formula": "TaNiIrZn", "space_group": "I-4m2", "property": "Bader charges", "method": {"name": "r²SCAN, with Bader's analysis of the density", "program": "our DFT code", "known_error": "In our tests on over 100 crystals, our DFT code's and VASP's mean charges of an element differed by 0.01 e in the median, and by about 0.3 e at most, in perchlorates, where our DFT code's match a calculation with all the electrons."}, "notes": ["A Bader charge is not an oxidation state: in a salt it's usually smaller, and in an alloy it also counts how the atoms share the space.", "Our own script averages the atoms' charges, and gives any maximum of the density on a bond between two like atoms of a non-metal or metalloid to those atoms.", "Electrons between the atoms, as in an electride, count as an atom's unless the density has a maximum there.", "The values leave out spin–orbit coupling."], "structure": {"cell": {"a": 3.902, "c": 7.286}, "sites": [["Ta", "2a", 0, 0, 0], ["Ni", "2c", 0, 0.5, 0.25], ["Ir", "2d", 0, 0.5, 0.75], ["Zn", "2b", 0, 0, 0.5]], "relaxed_in": "r²SCAN", "starting_structure": "a calculated one from the Alexandria database"}, "values": {"mean_charges_e": {"Ta": 1.46, "Ni": -0.27, "Ir": -1.39, "Zn": 0.2}, "mean_basin_volumes_Å3": {"Ta": 12.7, "Ni": 12.1, "Ir": 19.5, "Zn": 11.2}}, "ground_state": {"method": "r²SCAN", "program": "our DFT code", "energy_above_hull_meV_per_atom": 14, "magnetic_order": "none"}, "run_times": {"this_property": ["Our DFT code, r²SCAN single point with Bader charges (4 atoms, 3,888 k-points): 36 s on 4 vCPUs (AMD EPYC)."]}}